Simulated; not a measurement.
{"formula": "Bi4SeS5", "space_group": "C2/m", "property": "surface energy and band edges", "of": {"face": "(1 1 -2)", "termination": "Bi2S2, with SeS at 0.13 Å beneath it as cut"}, "method": {"name": "r²SCAN+rVV10 on a slab, with HSE06 for the band edges that are marked so", "program": "dft", "known_error": "In our tests on ten faces, ionisation energies were on average 0.4 eV off in HSE06 and 0.8 in r²SCAN, and up to 1.1 and 1.7 too low (MgO), and seven faces' affinities 0.3 and 0.4 eV off on average, and up to 0.9 and 1.2; the surface energy is untested."}, "notes": ["The cut breaks 6.1 Bi–S (2.79 to 2.85 Å) and 2.0 Bi–Se (2.99 Å) bonds per nm², for the two new faces together.", "The slab is bare and stoichiometric. A learned potential (PET-OMat) chose its cut and starting positions, from which r²SCAN+rVV10 relaxed it, with its middle held. A reconstruction may have been missed.", "The remaining notes are on the crystal's structure and ground state.", "The ground state's two gaps alone don't show whether spin–orbit coupling has inverted the bands.", "Without spin–orbit coupling, the gap in r²SCAN+rVV10 of a compound of Pb, Bi or Po can be far wider than the real one, as it is in PbTe and Bi₂Te₃.", "With spin–orbit coupling a gap in r²SCAN+rVV10 is usually too narrow, unless the bands are inverted, so it needn't be nearer the real one than the gap without."], "caution": "Some of these results are doubtful; see the notes after them.", "values": {"surface_energy_J_per_m2": 0.34, "ionisation_energy_eV": 5.16, "electron_affinity_eV": 4.44, "ionisation_energy_hse06_eV": 5.38, "electron_affinity_hse06_eV": 4.39, "gap_at_face_eV": 0.72, "tensile_surface_stress_averaged_over_directions_N_per_m": -0.1, "outer_atoms_move_out_from_slab_middle_A": {"S": {"least": -0.38, "greatest": -0.06}, "Bi": {"least": -0.22, "greatest": -0.07}}}, "structure": {"cell": {"a": 17.618, "b": 4.066, "c": 8.15, "beta": 105.84}, "sites": [["Bi", "4i", 0.1827, 0, 0.1146], ["Bi", "4i", 0.4844, 0, 0.7229], ["Se", "2a", 0, 0, 0], ["S", "2c", 0, 0, 0.5], ["S", "4i", 0.3377, 0, 0.1353], ["S", "4i", 0.3327, 0, 0.6524]], "relaxed_in": "r²SCAN+rVV10", "starting_structure": "a calculated one from the Alexandria database", "slab": {"atoms": 60, "thickness_A": 17.3, "surface_cell": {"a": 9.04, "b": 11.51, "gamma": 69.7}}}, "ground_state": {"method": "r²SCAN+rVV10", "program": "dft", "energy_above_hull_meV_per_atom": 102, "magnetic_order": "none"}, "notes_on_the_results": {"notes": ["The values leave out spin–orbit coupling, which takes the crystal's gap from 0.72 to 0.24 eV, and can move both band edges. If it inverts the bands, the real face may have states that cross the gap."]}, "run_times": {"this_property": ["The learned potential PET-OMat, first guess at the structure, which DFT may not use (10 atoms): 11 s on 4 vCPUs (AMD EPYC).", "The learned potential PET-OMat, screening and relaxations of candidate slabs, 3 runs (at most 128 atoms): from 80 s (1 face) to 10 min (16 faces) on 16 vCPUs (AMD EPYC), summing to 13 min.", "r²SCAN+rVV10 relaxation in a fixed cell, 6 runs (cell with vacuum): from 51 s (40 atoms, 9 k-points, 8 steps) to 2.0 min (60 atoms, 6 k-points, 11 steps) on 16 vCPUs (AMD EPYC), summing to 8.6 min.", "r²SCAN+rVV10 single point, 12 runs: from 11 s (10 atoms, 144 k-points) to 81 s (80 atoms, 12 k-points, cell with vacuum) on 16 vCPUs (AMD EPYC), summing to 7.0 min.", "r²SCAN+rVV10 single point with band energies, 3 runs (cell with vacuum): from 81 s (60 atoms, 12 k-points, bands at 14 k-points) to 2.6 min (80 atoms, 12 k-points, bands at 17 k-points) on 16 vCPUs (AMD EPYC), summing to 5.7 min.", "r²SCAN+rVV10 single point with band energies, 2 runs (10 atoms, 80 k-points, bands at 1 k-point): 11 to 12 s each on 4 vCPUs (AMD EPYC).", "HSE06 single point with band energies (10 atoms, 80 k-points, bands at 7 k-points): 45 s on 16 vCPUs (Intel Xeon).", "HSE06 single point, 3 runs (4 k-points, cell with vacuum): from 86 s (40 atoms) to 4.2 min (60 atoms) on 16 vCPUs (AMD EPYC), summing to 7.1 min.", "Together these used 11 vCPU-hours.", "These runs were for 3 cuts of its faces together."]}}